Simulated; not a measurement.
{"formula": "Cu2Ga2TeSe3", "space_group": "C2", "property": "Seebeck coefficient against doping and temperature", "of": {"carriers": "holes"}, "method": {"name": "Boltzmann equation at a constant relaxation time, on HSE06's bands with spin–orbit coupling, as our own script fitted them to its levels and r²SCAN's", "program": "The DFT code and BoltzTraP2 26.3.1", "known_error": "In our tests on 16 doped crystals with gaps under 1 eV in r²SCAN, it missed 66 measured coefficients by 20 μV/K in the median, and nine in ten by under 70."}, "notes": ["BoltzTraP2 interpolated the bands from 304 k-points that symmetry leaves distinct, and misses further points near the edges by about 1 meV.", "Each mass is that of one parabolic band with as many holes and the same conductivity or Seebeck coefficient.", "The values without an axis are for grains of all orientations side by side. In so low a symmetry the axes are the conductivity's principal ones, which are found anew at each doping and temperature.", "While one sign of carrier conducts, the coefficient depends on how the relaxation time changes with energy, and not on its length. The second set of values has scattering in proportion to the density of states, which in doped crystals missed measurements by more, nearly always falling short, and sometimes had the wrong sign.", "Doping only moves the Fermi level in the static crystal's bands, which is crude at 10²¹ per cm³. Phonon drag and polarons are left out, and whether the crystal can be so doped or so heated isn't calculated.", "The remaining notes are on the crystal's structure and ground state.", "r²SCAN puts Cu's and Ag's filled d levels too high, so such a compound's gap is typically 0.6 to 1.1 eV too narrow, and can close."], "caution": "Some of these results are doubtful; see the notes after them.", "values": {"net_doping_per_cm3": [1e+18, 1e+19, 1e+20, 1e+21], "seebeck_coefficient_microvolt_per_K": {"300 K": [456, 270, 122, 47], "600 K": [585, 389, 210, 91], "900 K": [661, 465, 276, 129]}, "seebeck_coefficient_with_scattering_by_density_of_states_microvolt_per_K": {"300 K": [341, 166, 63, 14], "600 K": [479, 286, 125, 30], "900 K": [537, 359, 178, 50]}, "seebeck_coefficient_by_axis_microvolt_per_K": {"best conducting": {"300 K": [438, 258, 122, 47], "600 K": [582, 387, 210, 92], "900 K": [661, 465, 277, 130]}, "second": {"300 K": [467, 278, 121, 47], "600 K": [587, 390, 209, 91], "900 K": [661, 464, 275, 128]}, "third": {"300 K": [468, 278, 122, 46], "600 K": [587, 391, 210, 90], "900 K": [662, 465, 276, 128]}}, "conductivity_over_relaxation_time_1e18_per_ohm_m_s": {"300 K": [0.047, 0.46, 4.1, 33], "600 K": [0.041, 0.4, 3.9, 32], "900 K": [0.037, 0.37, 3.6, 31]}, "conductivity_over_relaxation_time_by_axis_1e18_per_ohm_m_s": {"best conducting": {"300 K": [0.055, 0.51, 4.4, 36], "600 K": [0.044, 0.43, 4.1, 35], "900 K": [0.039, 0.39, 3.8, 34]}, "second": {"300 K": [0.045, 0.45, 4.2, 33], "600 K": [0.041, 0.4, 3.9, 32], "900 K": [0.037, 0.37, 3.6, 31]}, "third": {"300 K": [0.041, 0.41, 3.8, 31], "600 K": [0.037, 0.37, 3.6, 30], "900 K": [0.034, 0.34, 3.3, 29]}}, "undoped_seebeck_coefficient_microvolt_per_K": {"900 K": -462}, "undoped_seebeck_coefficient_with_scattering_by_density_of_states_microvolt_per_K": {"900 K": -684}, "undoped_seebeck_coefficient_by_axis_microvolt_per_K": {"best conducting": {"900 K": -456}, "second": {"900 K": -465}, "third": {"900 K": -466}}, "undoped_conductivity_over_relaxation_time_1e18_per_ohm_m_s": {"900 K": 0.0022}, "undoped_conductivity_over_relaxation_time_by_axis_1e18_per_ohm_m_s": {"best conducting": {"900 K": 0.0023}, "second": {"900 K": 0.0022}, "third": {"900 K": 0.0021}}, "undoped_carriers_of_each_sign_per_cm3": {"900 K": 1e+16}, "fermi_level_below_the_valence_band_top_eV": {"300 K": [-0.06, 0.0, 0.1, 0.31], "600 K": [-0.2, -0.08, 0.06, 0.29], "900 K": [-0.37, -0.19, 0.0, 0.27]}, "conductivity_mass_in_electron_masses": {"300 K": [0.6, 0.62, 0.68, 0.85], "600 K": [0.69, 0.7, 0.73, 0.87], "900 K": [0.77, 0.77, 0.79, 0.91]}, "seebeck_mass_in_electron_masses": {"300 K": [0.75, 0.8, 0.99, 1.6], "600 K": [1.0, 1.0, 1.1, 1.6], "900 K": [1.2, 1.2, 1.3, 1.6]}, "highest_power_factor_over_relaxation_time_1e10_W_per_m_K2_s": {"300 K": 7.2, "600 K": 27, "900 K": 52}, "doping_at_that_power_factor_per_cm3": {"300 K": 1e+21, "600 K": 1e+21, "900 K": 1e+21}, "seebeck_coefficient_at_that_power_factor_microvolt_per_K": {"300 K": 47, "600 K": 91, "900 K": 129}, "with_a_coefficient_of_at_least_100_microvolt_per_K": {"highest_power_factor_over_relaxation_time_1e10_W_per_m_K2_s": {"300 K": 6.2, "600 K": 26}, "doping_at_that_power_factor_per_cm3": {"300 K": 2e+20, "600 K": 8e+20}, "seebeck_coefficient_at_that_power_factor_microvolt_per_K": {"300 K": 101, "600 K": 101}}, "gap_of_these_bands_eV": 1.22}, "structure": {"cell": {"a": 12.648, "b": 5.708, "c": 5.725, "beta": 116.41}, "sites": [["Cu", "4c", 0.1316, 0, 0.8688], ["Ga", "4c", 0.1282, 0.5232, 0.388], ["Te", "2a", 0, 0.2506, 0], ["Se", "2b", 0, 0.7701, 0.5], ["Se", "4c", 0.2498, 0.2641, 0.7513]], "relaxed_in": "r²SCAN", "starting_structure": "a calculated one from the Open Quantum Materials Database"}, "ground_state": {"method": "r²SCAN", "program": "dft", "energy_above_hull_meV_per_atom": 14, "magnetic_order": "none"}, "notes_on_the_results": {"notes": ["The bands are r²SCAN's, corrected by a fit to HSE06's own levels at 39 k-points. Near the edges the fit misses a point that is left out of it by about 5 meV, on average.", "The bands have a gap of 1.22 eV, against a gap of 0.51 eV in r²SCAN with spin–orbit coupling.", "Within 0.3 eV of their top, the valence bands have maxima at Γ (one valley) and at Γ (one valley, 0.05 eV lower).", "At 900 K and light doping, the undoped crystal's own electrons and holes shrink the second set's values, which then hang on the gap.", "The undoped values hang on the gap, and the coefficient above all on the assumption that electrons and holes have the same relaxation time. At 900 K they hold only for a perfect crystal, since a real one's defects can outnumber so few carriers. At 300 and 600 K the gap is too wide for the sums to give them.", "The highest power factor is sought among the dopings of 10¹⁷ to 10²¹ per cm³ that give the coefficient the carriers' own sign, and leave the Fermi level within 0.5 eV of the gap. At 300, 600 and 900 K it is still rising at one of those limits. At 300 and 600 K its coefficient is under 100 μV/K in size, so the carriers' own conduction of heat would leave a poor thermoelectric."]}, "run_times": {"this_property": ["r²SCAN+SOC single point with band energies, 9 runs (8 atoms, 96 k-points): from 23 s (bands at 7 k-points) to 47 s (bands at 66 k-points) on 16 vCPUs (AMD EPYC), summing to 5.2 min.", "Gaussian-process model of a hybrid's correction to the bands, 3 runs: 2 s each on 4 vCPUs, summing to 6 s.", "HSE06+SOC single point with band energies, 2 runs (8 atoms, 16 k-points, light settings): 3.1 min (bands at 14 k-points) and 3.2 min (bands at 18 k-points) on 16 vCPUs (AMD EPYC).", "BoltzTraP2, band interpolation and Boltzmann transport (8 atoms, 10 bands, 304 irreducible k-points): 17 s on 4 vCPUs (Intel Xeon).", "BoltzTraP2, band interpolation and search for valleys (8 atoms, 10 bands, 304 irreducible k-points): 14 s on 4 vCPUs (Intel Xeon).", "Together these used 3.1 vCPU-hours."]}}